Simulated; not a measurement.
{"formula": "C8H10CuN4O6", "space_group": "P-1", "property": "relaxed structure and formation energy", "method": {"name": "r²SCAN+rVV10", "program": "dft", "known_error": "On molecular and organic crystals with hydrogen in our tests, none with a Hubbard U, it put 14 formation energies 0.1 eV per atom below their measured enthalpies, and made volumes 5% too small, on average. Its competing phases and elements may have used any of our builds. Put on one zero, their energies agreed within 0.13 meV per atom in nine of ten, but about one magnetic run in fifty ended in another state."}, "notes": ["The hull is built from a list of measured and predicted phases of these elements, in the same method. Most of those were relaxed by a learned potential and then loosely by DFT, which in a few left the potential's cell as it was.", "In our tests the cohesive energies of 22 transition metals missed by 0.4 eV per atom on average, and a compound carries its elements' errors in proportion.", "The formation energy leaves out zero-point energy, which matters with so much hydrogen, and in our tests those of compounds rich in N–H bonds lay 0.06 to 0.19 eV per atom below their measured enthalpies.", "The cohesive energy is relative to free atoms, and not to free molecules.", "An organic compound can lie far above the hull and still keep, since its bonds change only over high barriers.", "The groups are judged by their atoms' distances, and leave out bonds to metals.", "A label such as C1 counts that element's sites, in the structure's order.", "The formation energy is relative to fcc Cu, graphite, O₂ molecules, N₂ molecules and H₂ molecules.", "Our list of phases has no other structure of this formula, so none was compared.", "r²SCAN binds monovalent Cu in oxides too weakly against divalent Cu and the metal, by about 0.1 eV for each Cu atom in our test against measurement. So it makes Cu₂O unstable against CuO and Cu, though the real one is stable.", "Without a U, the gap in r²SCAN+rVV10 of a compound with moments on an open d shell can be several times too narrow.", "r²SCAN+rVV10 can choose the wrong magnetic order, or give one to a crystal that really has none."], "caution": "Some of these results are doubtful; see the notes after them.", "values": {"formation_energy_eV_per_atom": -0.516, "energy_above_hull_meV_per_atom": 153, "cohesive_energy_eV_per_atom": 4.84, "band_gap_eV": 1.72, "gap_is_direct": false, "least_direct_gap_eV": 1.73, "density_g_per_cm3": 2.02, "volume_Å3_per_atom": 9.1, "magnetic_order": "ferromagnetic", "kind_of_order_is_decided_in_this_method": false, "net_moment_μB_per_formula_unit": 1.0, "covalent_groups_of_non_metals_per_formula_unit": {"C6H6N4": 1, "C2O4": 1, "H2O": 2}, "dimensions_of_bonding": 0, "is_polar": false, "nearest_neighbours_Å": {"O–H": 0.97, "N–H": 1.02, "C–H": 1.07, "C–O": 1.23, "C–N": 1.33, "Cu–O": 1.95}, "neighbours": {"Cu": "3 O (1 at 1.95, 1 at 1.96 and 1 at 2.23 Å) and 2 N at 1.96 and 2.00 Å [CuO₃N₂ square pyramid]", "C1, C2, C6 and C7": "1 H at 1.07 to 1.08 Å, 1 N at 1.37 Å and 1 C at 1.37 Å (N–C–C 107 to 109°)", "C3 and C4": "2 N at 1.33 to 1.34 Å and 1 C at 1.43 Å", "C5 and C8": "2 O at 1.23 to 1.28 Å (125 to 126° apart) and 1 C at 1.55 Å", "O1": "2 H at 0.98 and 0.99 Å (104° apart) and 1 Cu at 2.23 Å", "O2 and O4": "1 C at 1.28 Å and 1 Cu at 1.95 to 1.96 Å (C–O–Cu 113°)", "O3 and O5": "1 C at 1.23 Å", "O6": "2 H at 0.97 and 0.98 Å (107° apart)", "N1 and N3": "2 C at 1.33 to 1.37 Å (107° apart) and 1 Cu at 1.96 to 2.00 Å", "N2 and N4": "1 H at 1.02 to 1.03 Å and 2 C at 1.34 to 1.37 Å (C–N–C 107°)", "H1 and H4": "1 O at 0.98 to 0.99 Å, facing 1 O at 1.74 to 1.75 Å (O–H···O 169 to 176°)", "H2, H3, H7 and H8": "1 C at 1.07 to 1.08 Å", "H5": "1 N at 1.03 Å, facing 1 O at 1.86 Å (N–H···O 147°)", "H6": "1 N at 1.02 Å, facing 1 O at 2.01 Å (N–H···O 142°)", "H9 and H10": "1 O at 0.97 to 0.98 Å, facing 1 O at 1.84 to 1.88 Å (O–H···O 156 to 171°)"}, "lowest_mixture_of_other_formulas": [{"formula": "NH4HCO3", "space_group": "Pccn", "share_of_atoms": 0.69, "formation_energy_eV_per_atom": -0.965, "structure_is_from": "the Materials Project"}, {"formula": "C", "share_of_atoms": 0.207}, {"formula": "N2", "space_group": "P4_2/mnm", "share_of_atoms": 0.069, "formation_energy_eV_per_atom": -0.047, "structure_is_from": "the Materials Project"}, {"formula": "Cu", "share_of_atoms": 0.035}], "energy_above_that_mixture_meV_per_atom": 153}, "structure": {"cell": {"a": 6.793, "b": 9.031, "c": 9.794, "alpha": 103.28, "beta": 107.57, "gamma": 103.25}, "sites": [["Cu", "2i", 0.2246, 0.354, 0.1259], ["C", "2i", 0.1793, 0.0727, 0.2646], ["C", "2i", 0.1715, 0.0686, 0.4021], ["C", "2i", 0.2159, 0.3135, 0.3953], ["C", "2i", 0.241, 0.4797, 0.417], ["C", "2i", 0.2686, 0.397, 0.869], ["C", "2i", 0.2815, 0.6931, 0.3485], ["C", "2i", 0.2893, 0.7375, 0.4942], ["C", "2i", 0.3011, 0.2331, 0.8726], ["O", "2i", 0.1356, 0.7481, 0.9989], ["O", "2i", 0.2538, 0.4781, 0.9892], ["O", "2i", 0.2621, 0.4397, 0.7573], ["O", "2i", 0.2981, 0.1986, 0.9917], ["O", "2i", 0.3274, 0.1484, 0.7658], ["O", "2i", 0.3411, 0.8605, 0.8272], ["N", "2i", 0.2089, 0.2268, 0.2627], ["N", "2i", 0.1943, 0.2211, 0.4826], ["N", "2i", 0.2516, 0.532, 0.3016], ["N", "2i", 0.2626, 0.6012, 0.5353], ["H", "2i", 0.1854, 0.6544, 0.9977], ["H", "2i", 0.1655, 0.9764, 0.1699], ["H", "2i", 0.1501, 0.972, 0.4485], ["H", "2i", 0.1997, 0.7978, 0.9358], ["H", "2i", 0.2179, 0.2643, 0.595], ["H", "2i", 0.2659, 0.5943, 0.6384], ["H", "2i", 0.2997, 0.7654, 0.2767], ["H", "2i", 0.3182, 0.8513, 0.5743], ["H", "2i", 0.3472, 0.9664, 0.8162], ["H", "2i", 0.4868, 0.8695, 0.8918]], "relaxed_in": "r²SCAN+rVV10", "before_relaxation": {"source": "a measured one from the Crystallography Open Database", "space_group": "P-1", "cell": {"a": 6.989, "b": 9.223, "c": 9.811, "alpha": 102.27, "beta": 106.78, "gamma": 103.53}, "sites": [["Cu", "2i", 0.2211, 0.3486, 0.1249], ["C", "2i", 0.1869, 0.0709, 0.2696], ["C", "2i", 0.1876, 0.0671, 0.4077], ["C", "2i", 0.2212, 0.3047, 0.397], ["C", "2i", 0.2425, 0.4685, 0.4173], ["C", "2i", 0.271, 0.3961, 0.8711], ["C", "2i", 0.2729, 0.6778, 0.3484], ["C", "2i", 0.281, 0.7179, 0.4929], ["C", "2i", 0.2993, 0.2338, 0.8748], ["O", "2i", 0.1284, 0.7398, 0.9929], ["O", "2i", 0.2524, 0.4732, 0.9886], ["O", "2i", 0.2696, 0.4379, 0.7602], ["O", "2i", 0.2937, 0.1978, 0.993], ["O", "2i", 0.3248, 0.1529, 0.7687], ["O", "2i", 0.3457, 0.8646, 0.8287], ["N", "2i", 0.209, 0.2219, 0.2641], ["N", "2i", 0.2097, 0.2155, 0.4873], ["N", "2i", 0.2479, 0.5204, 0.3013], ["N", "2i", 0.2611, 0.5833, 0.5342], ["H", "2i", 0.1667, 0.6634, 0.9824], ["H", "2i", 0.1738, 0.9864, 0.1924], ["H", "2i", 0.1754, 0.9799, 0.4418], ["H", "2i", 0.185, 0.778, 0.9329], ["H", "2i", 0.2151, 0.2454, 0.5779], ["H", "2i", 0.2606, 0.5746, 0.6197], ["H", "2i", 0.2827, 0.7458, 0.2911], ["H", "2i", 0.2968, 0.8166, 0.5515], ["H", "2i", 0.3608, 0.9536, 0.8161], ["H", "2i", 0.4663, 0.8671, 0.8757]]}}, "measured": ["Measured at 153 K: a = 6.989 Å, b = 9.223 Å, c = 9.811 Å, α = 102.27°, β = 106.78° and γ = 103.53° (New J. Chem., 2003; COD 7050559). The relaxed volume is 6.0% smaller. In the measured cell, the relaxed fractional coordinates put every atom but H within 0.18 Å of its measured place, and every H within 0.32 Å. A measured place of H is often rough, above all where it was found with X-rays, which hardly see H and put it too near the atom that it is bonded to."], "notes_on_the_results": {"notes": ["DFT reaches this structure both by itself and after a learned potential has taken the relaxation's first steps. No distortion of lower symmetry was looked for, except any that an order of spins or orbitals brings, so the crystal may be unstable against one.", "The lowest orders that were compared lie within 1 meV per magnetic atom of each other, so in this method the crystal would order only below about 10 K, if at all, unless other pairs of spins couple more strongly.", "Its volume ends 6% smaller than in the measured structure from which it began. The calculation leaves out thermal and zero-point expansion.", "The strongest bonds, judged by their lengths, form separate CuC₈O₅N₄H₈ and H₂O groups, and the shortest contact between those is O–H at 1.74 Å. Between atoms other than H it is O–O at 2.71 Å.", "The magnetic order is undecided, since the lowest states are too close to rank with confidence.", "The band gap is indirect, from the zone-boundary point k = (0.5, 0, 0) to the zone-boundary point k = (0, 0, 0.5). Both edges of the gap belong to the minority spin. The least direct gap within one spin lies at the zone-boundary point k = (0.5, 0, 0). Here k is in the reciprocal axes of the conventional cell."]}, "run_times": {"relaxation_and_ground_state": ["The learned potential PET-MAD, first guess at the structure, which DFT may not use (58 atoms): 36 s on 4 vCPUs (AMD EPYC).", "r²SCAN+rVV10 single point, 23 runs: from 7 s (58 atoms, 12 k-points, light settings) to 40 s (116 atoms, 8 k-points, spin-polarised, light settings) on 16 vCPUs, summing to 7.2 min.", "r²SCAN+rVV10 relaxation, 5 runs (58 atoms, spin-polarised): from 17 s (24 k-points, 2 steps) to 1.9 min (80 k-points, 2 steps) on 16 vCPUs, summing to 5.7 min.", "r²SCAN+rVV10 single point with band energies, 2 runs (58 atoms, 80 k-points, spin-polarised): 99 s (bands at 86 k-points) and 1.8 min (bands at 38 k-points) on 16 vCPUs (Intel Xeon).", "Together these used 4.4 vCPU-hours."]}}